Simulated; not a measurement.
{"formula": "Sc4CoPt2Zn", "space_group": "R-3m", "property": "plasma frequency and Fermi velocity", "method": {"name": "r²SCAN", "program": "The DFT code and BoltzTraP2 26.3.1", "known_error": "In our tests on 28 metals, its plasma frequencies missed the measured ones by 13% in the median and were mostly too high, most of all in the magnets Fe and FeSn, at 1.7 and 2.6 times the measured."}, "notes": ["BoltzTraP2 interpolated the bands from 4054 irreducible k-points. The sums over the Fermi surface are at 300 K, without spin–orbit coupling. The plasma frequency is Drude's, unscreened. All electrons are taken to have one mean free path λ, which isn't calculated. Correlations that make electrons heavier are left out.", "These are the figures of the magnetic order that is given, and can change much with that order.", "The remaining notes are on the crystal's structure and ground state.", "r²SCAN puts the magnetic metals Cr, Fe and Co too low in energy beside many of their compounds, so one that has been made can seem unstable, most of all where that element is among its competing phases.", "r²SCAN can give a metal moments that are too large, or that the real one lacks, and can choose the wrong order."], "values": {"plasma_frequency_eV": 3.68, "rms_fermi_velocity_1e5_m_per_s": 4.9, "resistivity_times_mean_free_path_1e-16_ohm_m2": 18.5, "lowest_plasma_frequency_eV": 3.64, "highest_plasma_frequency_eV": 3.7, "resistivity_times_mean_free_path_along_best_axis_1e-16_ohm_m2": 18.4, "resistivity_times_mean_free_path_along_worst_axis_1e-16_ohm_m2": 18.8}, "structure": {"cell": {"a": 4.611, "c": 22.648}, "sites": [["Sc", "6c", 0, 0, 0.122], ["Sc", "6c", 0, 0, 0.3725], ["Co", "3a", 0, 0, 0], ["Pt", "6c", 0, 0, 0.2497], ["Zn", "3b", 0, 0, 0.5]], "relaxed_in": "r²SCAN", "starting_structure": "a calculated one from the Alexandria database"}, "ground_state": {"method": "r²SCAN", "program": "dft", "energy_above_hull_meV_per_atom": 5, "magnetic_order": "antiferromagnetic"}, "notes_on_the_results": {"notes": ["The plasma frequency is 3.70 eV in the ab plane and 3.64 along c, with a root mean square of 3.68. On their own k-mesh, these sums have 0.38 states per eV and atom at the Fermi level.", "The resistivity times λ is 18.4 × 10⁻¹⁶ Ω m² in the ab plane and 18.8 along c, with a harmonic mean of 18.5."]}, "run_times": {"this_property": ["r²SCAN single point with band energies, 21 runs (16 atoms, 432 k-points, spin-polarised): from 52 s (bands at 78 k-points) to 1.7 min (bands at 450 k-points) on 16 vCPUs (AMD EPYC), summing to 30 min.", "BoltzTraP2, band interpolation and Boltzmann transport, 4 runs (16 atoms): from 5 s (14 bands, 78 irreducible k-points) to 15 s (18 bands, 1,456 irreducible k-points) on 4 vCPUs (AMD EPYC), summing to 33 s.", "BoltzTraP2, band interpolation and Boltzmann transport (16 atoms, 18 bands, 4,054 irreducible k-points): 62 s on 32 vCPUs (AMD EPYC).", "Together these used 8.5 vCPU-hours."]}}